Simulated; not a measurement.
{"formula": "AgAuF3", "space_group": "Pmmn", "property": "phonon spectrum", "method": {"name": "harmonic phonons by finite displacements in r²SCAN", "program": "Our DFT code for the forces and phonopy 4.13 for the interpolation, with our own scripts for the force constants and sums", "known_error": "In our tests of r²SCAN, 11 of 136 crystals with a measured structure had an imaginary mode, and in 7 crystals whose lowest mode was at 20i to 73i cm⁻¹, VASP's lay within 9 cm⁻¹ of it."}, "notes": ["The force constants are from frozen waves at 8 distinct wavevectors, on a superlattice that is at least 8 Å across.", "The zone's boundary is listed only where a wave doubles the cell.", "The dispersion's lines are in the reciprocal axes of the conventional cell, and run from Γ up to the wave that doubles the primitive cell. A point with * is interpolated, which is least sure for the lowest branches, and can make a real mode imaginary. On a superlattice under 10 Å across, a low mode with * can be off by half or more, as one was in our test of HfVGe. Without the LO–TO splitting, its longitudinal modes may be too low at ζ = 0, and any interpolated point is less sure.", "A negative frequency is an imaginary one.", "Wavevectors q are in the reciprocal axes of the conventional cell.", "The values leave out spin–orbit coupling.", "The remaining notes are on the crystal's structure and ground state.", "r²SCAN can choose the wrong magnetic order, or give one to a crystal that really has none."], "caution": "Some of these results are doubtful; see the notes after them.", "structure": {"origin_choice": 2, "cell": {"a": 5.296, "b": 6.574, "c": 4.283}, "sites": [["Ag", "2a", 0.25, 0.25, 0.1024], ["Au", "2b", 0.25, 0.75, 0.6079], ["F", "2b", 0.25, 0.75, 0.1112], ["F", "4e", 0.25, 0.0541, 0.6162]], "relaxed_in": "r²SCAN", "starting_structure": "a calculated one from the Alexandria database"}, "values": {"has_imaginary_modes": true, "most_imaginary_frequency_cm-1": -45, "most_imaginary_at": "q = (0, 0, 1/2)", "highest_frequency_cm-1": 560, "optical_frequencies_at_gamma_cm-1": [25, 48, 48, 48, 59, 67, 84, 89, 96, 101, 102, 112, 151, 155, 158, 178, 180, 185, 228, 235, 236, 466, 475, 476, 488, 488, 502], "frequencies_at_zone_boundary_cm-1": {"q = (0, 0, 1/2)": [-45, -24, -4, 51, 54, 68, 69, 70, 73, 81, 88, 102, 104, 104, 105, 152, 157, 158, 164, 172, 177, 182, 191, 225, 246, 259, 465, 471, 482, 483], "q = (1/2, 0, 1/2)": [-33, -33, 54, 54, 61, 61, 63, 63, 79, 79, 84, 84, 109, 109, 115, 115, 157, 157, 182, 182, 183, 183, 203, 203, 248, 248, 466, 466, 483, 483], "q = (1/2, 0, 0)": [19, 19, 27, 27, 54, 54, 69, 69, 83, 83, 90, 90, 95, 95, 131, 131, 159, 159, 184, 184, 213, 213, 238, 238, 474, 474, 481, 481, 488, 488], "q = (0, 1/2, 0)": [22, 22, 26, 26, 62, 62, 67, 67, 79, 79, 86, 86, 120, 120, 158, 158, 180, 180, 186, 186, 199, 199, 208, 208, 437, 437, 476, 476, 560, 560], "q = (0, 1/2, 1/2)": [22, 22, 32, 32, 60, 60, 71, 71, 81, 81, 104, 104, 121, 121, 125, 125, 150, 150, 165, 165, 206, 206, 211, 211, 232, 232, 405, 405, 537, 537], "q = (1/2, 1/2, 0)": [32, 32, 52, 52, 56, 56, 65, 65, 83, 83, 85, 85, 138, 138, 152, 152, 178, 178, 188, 188, 200, 200, 206, 206, 434, 434, 475, 475, 540, 540], "q = (1/2, 1/2, 1/2)": [33, 33, 48, 48, 54, 54, 61, 61, 79, 79, 96, 96, 124, 124, 130, 130, 150, 150, 181, 181, 185, 185, 214, 214, 231, 231, 405, 405, 535, 535]}, "dispersion_cm-1": {"(ζ, 0, 0)": {"ζ = 0": [0, 0, 0, 25, 48, 48, 48, 59, 67, 84, 89, 96, 101, 102, 112, 151, 155, 158, 178, 180, 185, 228, 235, 236, 466, 475, 476, 488, 488, 502], "ζ = 1/4*": [11, 12, 24, 35, 47, 50, 56, 60, 76, 82, 94, 95, 97, 99, 117, 149, 154, 161, 183, 185, 187, 225, 237, 237, 469, 475, 477, 488, 488, 495], "ζ = 1/2": [19, 19, 27, 27, 54, 54, 69, 69, 83, 83, 90, 90, 95, 95, 131, 131, 159, 159, 184, 184, 213, 213, 238, 238, 474, 474, 481, 481, 488, 488]}, "(0, ζ, 0)": {"ζ = 0": [0, 0, 0, 25, 48, 48, 48, 59, 67, 84, 89, 96, 101, 102, 112, 151, 155, 158, 178, 180, 185, 228, 235, 236, 466, 475, 476, 488, 488, 502], "ζ = 1/4*": [10, 11, 36, 40, 45, 51, 63, 65, 72, 78, 80, 89, 106, 138, 139, 145, 153, 164, 183, 186, 188, 222, 223, 225, 436, 460, 476, 476, 535, 538], "ζ = 1/2": [22, 22, 26, 26, 62, 62, 67, 67, 79, 79, 86, 86, 120, 120, 158, 158, 180, 180, 186, 186, 199, 199, 208, 208, 437, 437, 476, 476, 560, 560]}, "(0, 0, ζ)": {"ζ = 0": [0, 0, 0, 25, 48, 48, 48, 59, 67, 84, 89, 96, 101, 102, 112, 151, 155, 158, 178, 180, 185, 228, 235, 236, 466, 475, 476, 488, 488, 502], "ζ = 1/4*": [-1, 19, 25, 32, 41, 49, 67, 68, 75, 84, 98, 99, 106, 112, 120, 123, 129, 158, 166, 177, 177, 226, 236, 244, 366, 375, 464, 485, 486, 489], "ζ = 1/2": [-45, -24, -4, 51, 54, 68, 69, 70, 73, 81, 88, 102, 104, 104, 105, 152, 157, 158, 164, 172, 177, 182, 191, 225, 246, 259, 465, 471, 482, 483]}}, "density_of_states": {"bin_width_cm-1": 40, "percent_of_modes": [9, 18, 18, 12, 10, 11, 2, 1, 1, 1, 5, 5, 3, 4], "percent_imaginary": 1.1}, "mean_frequency_cm-1": null, "zero_point_energy_meV_per_atom": null, "vibrational_entropy_J_per_K_mol_atoms": null, "isochoric_heat_capacity_J_per_K_mol_atoms": null}, "ground_state": {"method": "r²SCAN", "program": "our DFT code", "energy_above_hull_meV_per_atom": 122, "magnetic_order": "antiferromagnetic"}, "notes_on_the_results": {"notes": ["No Born charges could be had, so the LO–TO splitting is left out near Γ, and the top of each band of modes may be too low. So may the highest frequency, and any gap between the bands may be too wide or not be real.", "There are imaginary modes at 2 of the 8 wavevectors that were calculated. The lowest calculated mode is 45i cm⁻¹ at q = (0, 0, 1/2). It has 53% of its kinetic energy on Ag and 47% on F, and moves the atoms mostly along b. F moves furthest. So the crystal would distort at 0 K, unless zero-point motion prevents it. Heat can make such a structure stable, which harmonic phonons can't show.", "The sums over the modes don't count as values, since they need every mode to be real. With every imaginary mode, which is 1.1% of all, taken as a real one of the same size, the sums over the zone give a mean frequency of 179 cm⁻¹, a zero-point energy of 33.3 meV per atom, and at 298 K an entropy of 38.5 and a heat capacity of 22.8 J/(K·mol of atoms).", "The forces are those of its calculated antiferromagnetic order at 0 K.", "The remaining notes are on the crystal's structure and ground state.", "The crystal's relaxation began in space group P2_1/m with 10 atoms in the primitive cell, and ended within 0.03 Å of the higher symmetry of space group Pmmn.", "In r²SCAN, a gap as narrow as this crystal's is often half the real one, or less."]}, "run_times": {"this_property": ["Our DFT code, r²SCAN single point, 46 runs (spin-polarised): from 23 s (20 atoms, 192 k-points) to 4.5 min (40 atoms, 96 k-points) on 16 vCPUs, summing to 77 min.", "Our DFT code, PBEsol+U single point, 4 runs (20 atoms, spin-polarised): from 17 s (36 k-points) to 42 s (24 k-points, light settings) on 4 vCPUs (Intel Xeon), summing to 97 s.", "Our DFT code, PBEsol+U single point (20 atoms, 192 k-points, spin-polarised): 32 s on 16 vCPUs (Intel Xeon).", "Our DFT code, PBEsol+U search for the lowest filling of the orbitals, 2 runs (20 atoms, 12 k-points, spin-polarised, light settings): 16 to 18 s each on 4 vCPUs (Intel Xeon).", "Our DFT code, PBEsol+U relaxation, 2 runs (20 atoms, spin-polarised): 18 s (72 k-points, 8 steps) and 20 s (120 k-points, 2 steps) on 16 vCPUs (AMD EPYC).", "Our DFT code, PBEsol+U single point with band energies, 6 runs (20 atoms, 120 k-points, spin-polarised): from 16 s to 28 s (both of those: bands at 24 k-points) on 16 vCPUs, summing to 2.0 min.", "Our DFT code, PBEsol+U DFPT permittivity and Born charges with their ground state (20 atoms, 120 k-points, spin-polarised): 17 min on 32 vCPUs (Intel Xeon).", "phonopy, phonon spectrum and thermal properties from given force constants (10 atoms): 2 s on 4 vCPUs (AMD EPYC).", "phonopy, phonon density of states from given force constants (10 atoms): 2 s on 4 vCPUs (AMD EPYC).", "phonopy, phonon dispersion from given force constants (10 atoms): 1 s on 4 vCPUs (AMD EPYC).", "Together these used 30 vCPU-hours."]}}